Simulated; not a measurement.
{"series": "TiCpCl3* + AlH(CH3)2* → TiCpCl2* + AlH(CH3)2Cl* (Cp is cyclopentadienyl, C5H5), on the clean faces of conductors", "what_changes": "the face", "about": "These values are gathered from the members' own records, and the series may have further members that aren't given here. A pair of members is compared in the methods that have both. The methods disagree on it if two put it in opposite orders, each by more than any stated margin, and it's otherwise too close to tell if one is within that margin. Signs are counted likewise. A percentage is null where the mean size is within the margin. Agreement between methods doesn't show that they're right.", "quantities": [{"quantity": "the reaction's energy, in eV", "methods_and_checks": ["Plane-wave PAW DFT. rev-vdW-DF2 made the structures and vibrations, from starts that learned potentials proposed, and r²SCAN+rVV10, optB88-vdW and RPBE are single points on those structures. optB88-vdW is close kin to rev-vdW-DF2, so their agreement shows little, and RPBE has no dispersion, so it binds large fragments too weakly. A star marks what is adsorbed. Each fragment is alone in its cell on a clean face, where a film that grows is crowded and rough. Energies are electronic, with no zero-point energy unless they say so. Against 9 binding energies of H, O and small molecules on Ru, Rh and Ir, derived from measurements, the mean absolute error was 0.33 eV (29% of the mean size) in rev-vdW-DF2, 0.49 (43%) in r²SCAN+rVV10, 0.33 (29%) in optB88-vdW and 0.29 (25%) in RPBE. In rev-vdW-DF2, all of them were too strong. RPBE's error is mostly that of NH₃ and two alkanes, which it binds too weakly or not at all. In rev-vdW-DF2, 7 differences between them of over 0.2 eV (0.61 on average) were 25% off, and 100% had the right sign. So rev-vdW-DF2 missed our pass mark (0.2 eV and 25%, with differences under 50% off and 85% right in sign). Trends between faces are barely tested. No measured case had a halogen, a precursor or a large ligand, or was on Mo or a compound. In all 26 whole reactions that were checked against tabulated enthalpies (of metal halides, carbonyls and RuO₄), all four methods put the way from the gaseous precursor to the film too far uphill, by a mean 1.6 to 1.9 eV a molecule (47% to 57% of the mean size). Their spread doesn't show this error, and how it's shared among the steps is unknown."], "members": [{"member": "Al₃Ti(110)", "note": "TiCpCl3* is taken as it lands from the gas, with no full bond from its Ti to the slab. A form with one may be much lower, and may be the one in which it lands on another face. TiCpCl3* has a moment in r²SCAN+rVV10 that differs from rev-vdW-DF2's by over 2 μB, so that energy may include the slab's own magnetism. TiCpCl2* has a moment in r²SCAN+rVV10 that differs from rev-vdW-DF2's by over 2 μB, so that energy may include the slab's own magnetism.", "rev-vdW-DF2": -0.98, "r²SCAN+rVV10": -0.99, "optB88-vdW": -0.87, "RPBE": -0.37}, {"member": "γ-TiAl(110)", "note": "TiCpCl3* is taken as it lands from the gas, with no full bond from its Ti to the slab. A form with one may be much lower, and may be the one in which it lands on another face. TiCpCl3* has a moment, but r²SCAN+rVV10 would make the whole slab a magnet. So that method ran without spin, and its energy includes rev-vdW-DF2's change with spin, of -0.10 eV. TiCpCl3* has a moment in RPBE that differs from rev-vdW-DF2's by over 2 μB, so that energy may include the slab's own magnetism. AlH(CH3)2Cl* is 0.19 eV higher in rev-vdW-DF2 in the lowest pose found with no bond past the usual limit. TiCpCl2* has a moment, but r²SCAN+rVV10 would make the whole slab a magnet. So that method ran without spin, and its energy includes rev-vdW-DF2's change with spin, of -0.02 eV. TiCpCl2* has a moment in RPBE that differs from rev-vdW-DF2's by over 2 μB, so that energy may include the slab's own magnetism.", "rev-vdW-DF2": -0.98, "r²SCAN+rVV10": -1.14, "optB88-vdW": -0.86, "RPBE": -0.41}], "agreement": {"margin": 0.05, "all methods but RPBE": {"on_each_member's_sign": {"agree": 2, "disagree": 0}, "on_each_pair's_order": {"agree": 0, "disagree": 0, "too_close_to_tell": 1}}, "all methods": {"on_each_member's_sign": {"agree": 2, "disagree": 0}, "on_each_pair's_order": {"agree": 0, "disagree": 0, "too_close_to_tell": 1}}, "r²SCAN+rVV10 against rev-vdW-DF2": {"on_each_member's_sign": {"agree": 2, "disagree": 0}, "on_each_pair's_order": {"agree": 0, "disagree": 0, "too_close_to_tell": 1}, "mean_difference": -0.085, "mean_absolute_difference_as_percent_of_the_mean_size": 8.7, "mean_absolute_difference_in_changes_between_members_as_percent_of_their_mean_size": null}, "optB88-vdW against rev-vdW-DF2": {"on_each_member's_sign": {"agree": 2, "disagree": 0}, "on_each_pair's_order": {"agree": 0, "disagree": 0, "too_close_to_tell": 1}, "mean_difference": 0.115, "mean_absolute_difference_as_percent_of_the_mean_size": 11.7, "mean_absolute_difference_in_changes_between_members_as_percent_of_their_mean_size": null}, "RPBE against rev-vdW-DF2": {"on_each_member's_sign": {"agree": 2, "disagree": 0}, "on_each_pair's_order": {"agree": 0, "disagree": 0, "too_close_to_tell": 1}, "mean_difference": 0.59, "mean_absolute_difference_as_percent_of_the_mean_size": 60.2, "mean_absolute_difference_in_changes_between_members_as_percent_of_their_mean_size": null}}}, {"quantity": "the barrier, as the rise from the reactants to the highest of them, the top and the products, in eV", "methods_and_checks": ["Plane-wave PAW DFT. rev-vdW-DF2 made the structures and vibrations, from starts that learned potentials proposed, and r²SCAN+rVV10, optB88-vdW and RPBE are single points on those structures. optB88-vdW is close kin to rev-vdW-DF2, so their agreement shows little, and RPBE has no dispersion, so it binds large fragments too weakly. A star marks what is adsorbed. Each fragment is alone in its cell on a clean face, where a film that grows is crowded and rough. Energies are electronic, with no zero-point energy unless they say so. Against 15 barriers of small molecules on Ru, Rh, Ir and NiAl, derived from measurements (three are those of functionals that match molecular beams, one of them RPBE), the mean absolute error was 0.41 eV (46% of the mean size) in rev-vdW-DF2, 0.50 (55%) in r²SCAN+rVV10, 0.35 (39%) in optB88-vdW and 0.16 (18%) in RPBE. On average rev-vdW-DF2 put the 7 from the gas 0.56 eV (77%) too low, the 5 splittings on the surface 0.29 eV (31%) too low and the 3 recombinations 0.28 eV (22%) too high. In rev-vdW-DF2, 29 differences between them of over 0.2 eV (0.87 on average) were 58% off, and 86% had the right sign. So rev-vdW-DF2 missed our pass mark (0.2 eV and 25%, with differences under 50% off and 85% right in sign). RPBE met it. Trends between faces are barely tested. No measured case had a halogen, a precursor or a large ligand, or was on Mo or a silicide. In all 26 whole reactions that were checked against tabulated enthalpies (of metal halides, carbonyls and RuO₄), all four methods put the way from the gaseous precursor to the film too far uphill, by a mean 1.6 to 1.9 eV a molecule (47% to 57% of the mean size). Their spread doesn't show this error, and how it's shared among the steps is unknown."], "members": [{"member": "Al₃Ti(110)", "note": "TiCpCl3* is taken as it lands from the gas, with no full bond from its Ti to the slab. A form with one may be much lower, and may be the one in which it lands on another face. TiCpCl3* has a moment in r²SCAN+rVV10 that differs from rev-vdW-DF2's by over 2 μB, so that energy may include the slab's own magnetism. TiCpCl2* has a moment in r²SCAN+rVV10 that differs from rev-vdW-DF2's by over 2 μB, so that energy may include the slab's own magnetism. The top has a moment in r²SCAN+rVV10 that differs from rev-vdW-DF2's by over 2 μB, so that energy may include the slab's own magnetism.", "rev-vdW-DF2": 0.03, "r²SCAN+rVV10": 0.13, "optB88-vdW": 0.15, "RPBE": 0.86}, {"member": "γ-TiAl(110)", "note": "The reactants are still whole on both sides of this saddle, so it only changes how they're bound. TiCpCl3* is taken as it lands from the gas, with no full bond from its Ti to the slab. A form with one may be much lower, and may be the one in which it lands on another face. TiCpCl3* has a moment, but r²SCAN+rVV10 would make the whole slab a magnet. So that method ran without spin, and its energy includes rev-vdW-DF2's change with spin, of -0.10 eV. TiCpCl3* has a moment in RPBE that differs from rev-vdW-DF2's by over 2 μB, so that energy may include the slab's own magnetism. AlH(CH3)2Cl* is 0.19 eV higher in rev-vdW-DF2 in the lowest pose found with no bond past the usual limit. TiCpCl2* has a moment, but r²SCAN+rVV10 would make the whole slab a magnet. So that method ran without spin, and its energy includes rev-vdW-DF2's change with spin, of -0.02 eV. TiCpCl2* has a moment in RPBE that differs from rev-vdW-DF2's by over 2 μB, so that energy may include the slab's own magnetism. The top has a moment, but r²SCAN+rVV10 would make the whole slab a magnet. So that method ran without spin, and its energy includes rev-vdW-DF2's change with spin, of -0.03 eV. The top has a moment in RPBE that differs from rev-vdW-DF2's by over 2 μB, so that energy may include the slab's own magnetism.", "rev-vdW-DF2": 0.42, "r²SCAN+rVV10": 0.39, "optB88-vdW": 0.36, "RPBE": 0.67}], "agreement": {"margin": 0.05, "all methods but RPBE": {"on_each_member's_sign": {"agree": 1, "disagree": 0, "too_close_to_tell": 1}, "on_each_pair's_order": {"agree": 1, "disagree": 0}}, "all methods": {"on_each_member's_sign": {"agree": 1, "disagree": 0, "too_close_to_tell": 1}, "on_each_pair's_order": {"agree": 0, "disagree": 1}}, "r²SCAN+rVV10 against rev-vdW-DF2": {"on_each_member's_sign": {"agree": 1, "disagree": 0, "too_close_to_tell": 1}, "on_each_pair's_order": {"agree": 1, "disagree": 0}, "mean_difference": 0.035, "mean_absolute_difference_as_percent_of_the_mean_size": 28.9, "mean_absolute_difference_in_changes_between_members_as_percent_of_their_mean_size": 33.3}, "optB88-vdW against rev-vdW-DF2": {"on_each_member's_sign": {"agree": 1, "disagree": 0, "too_close_to_tell": 1}, "on_each_pair's_order": {"agree": 1, "disagree": 0}, "mean_difference": 0.03, "mean_absolute_difference_as_percent_of_the_mean_size": 40.0, "mean_absolute_difference_in_changes_between_members_as_percent_of_their_mean_size": 46.2}, "RPBE against rev-vdW-DF2": {"on_each_member's_sign": {"agree": 1, "disagree": 0, "too_close_to_tell": 1}, "on_each_pair's_order": {"agree": 0, "disagree": 1}, "mean_difference": 0.54, "mean_absolute_difference_as_percent_of_the_mean_size": 240.0, "mean_absolute_difference_in_changes_between_members_as_percent_of_their_mean_size": 148.7}}}]}